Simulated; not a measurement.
{"formula": "Tl3PuF7", "space_group": "Cm", "property": "magnetic ground state among collinear orders", "method": {"name": "r²SCAN+U (U = 1 eV on Pu)", "program": "dft", "known_error": "Our tests don't give its error for the magnetic order of a compound of Np or Pu, and it can choose the wrong order, or give one to a crystal that really has none."}, "notes": ["The moments are spins alone, and a site's is that within a sphere whose radius is about 0.4 of its atom's shortest bond.", "The values with spin–orbit coupling rest on a further run, with no atom moved and the spins started along c. All the others leave it out. A small change in an actinide's spin doesn't show that the coupling matters little.", "The moments on plutonium are the spins alone, without the orbital moment, which opposes the spin and is usually as large or larger. The real moments on plutonium, and their order, may be quite different, or they may vanish."], "caution": "Some of these results are doubtful; see the notes after them.", "structure": {"cell": {"a": 8.512, "b": 8.435, "c": 7.029, "beta": 118.4}, "sites": [["Tl", "2a", 0, 0, 0], ["Tl", "4b", -0.0078, 0.2461, 0.5252], ["Pu", "2a", 0.5418, 0, 0.0615], ["F", "2a", 0.3975, 0, 0.2552], ["F", "2a", 0.629, 0, 0.8105], ["F", "2a", 0.8478, 0, 0.2337], ["F", "4b", 0.1335, 0.2746, 0.255], ["F", "4b", 0.3563, 0.177, 0.8461]], "relaxed_in": "r²SCAN+U (U = 1 eV on Pu)", "starting_structure": "a calculated one from the Alexandria database"}, "values": {"magnetic_order": "ferromagnetic", "kind_of_order_is_decided_in_this_method": false, "net_moment_μB_per_formula_unit": 4.0, "magnetisation_T": 0.21, "site_moments_μB": {"Pu": 3.51}, "with_spin_orbit": {"sizes_of_spin_moments_μB": {"Pu": 3.35}, "net_spin_moment_μB_per_formula_unit": 3.85}, "without_it_on_the_same_k_points": {"sizes_of_spin_moments_μB": {"Pu": 3.51}, "net_spin_moment_μB_per_formula_unit": 4.0}}, "ground_state": {"method": "r²SCAN+U", "program": "dft", "energy_above_hull_meV_per_atom": 9}, "notes_on_the_results": {"notes": ["The lowest orders that were compared lie within 1 meV per magnetic atom of each other, so in this method the crystal would order only below about 10 K, if at all, unless other pairs of spins couple more strongly.", "The crystal's relaxation moved far from the starting structure.", "The magnetic order is undecided, since the lowest states are too close to rank with confidence. One of them has opposed spins and no net moment, and the values are for another.", "This is the lowest state found from eight collinear starts. With the full k-points, and relaxed only where that promised a gain, the best other state, in which the share of Pu–Pu pairs that are opposed is all at 5.96 Å, all at 6.02 Å and none at 7.03 Å, lies 0.1 meV per Pu higher. The gap depends on the order: in r²SCAN+U and on the same k-points, another state, with opposed spins and no net moment, has a gap that is 0.11 eV wider.", "An order of the f orbitals strains the crystal by up to 0.5% and shifts atoms by up to 0.07 Å, which is averaged out in the structure that is given.", "The electrons with a U may settle in several states, and this is the lowest that a search found in this cell. The orbitals with a U have less symmetry than the starting structure, and the atoms were free to follow."]}}